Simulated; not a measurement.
{"formula": "SrNi3Ir2", "space_group": "Cmcm", "property": "magnetic ground state among collinear orders", "method": {"name": "r²SCAN", "program": "dft", "known_error": "On metals of V to Ni other than oxides and halides in our tests, it told rightly whether a magnet has a net moment or is an antiferromagnet in 82 of 96, made strong magnets' net moments 14% too large on average, and gave moments to 13 of 22 that have no magnetic order. Its competing phases and elements may have used any of our builds. Put on one zero, their energies agreed within 0.13 meV per atom in nine of ten, but about one magnetic run in fifty ended in another state."}, "notes": ["The moments are spins alone, and a site's is that within a sphere whose radius is about 0.4 of its atom's shortest bond.", "A label such as Ni1 counts that element's sites, in the structure's order.", "The values with spin–orbit coupling rest on a further run, with no atom moved and the spins started along c. All the others leave it out.", "Moments that are too large can reverse the polarisation's sign, as they do in iron.", "In our tests r²SCAN made most magnetic metals' net moments too large, a few by over half. A weak moment can be several times too large, and even a large one may not be real."], "caution": "Some of these results are doubtful; see the notes after them.", "structure": {"cell": {"a": 9.818, "b": 8.073, "c": 5.1}, "sites": [["Sr", "4c", 0, 0.1811, 0.25], ["Ni", "4c", 0, 0.5765, 0.25], ["Ni", "8g", 0.1993, 0.7677, 0.25], ["Ir", "8e", 0.2927, 0, 0]], "relaxed_in": "r²SCAN", "starting_structure": "a calculated one from the Alexandria database"}, "values": {"magnetic_order": "ferromagnetic", "kind_of_order_is_decided_in_this_method": true, "net_moment_μB_per_formula_unit": 2.02, "magnetisation_T": 0.23, "site_moments_μB": {"Ni1": 0.68, "Ni2": 0.47, "Ir": 0.27}, "spin_polarisation_at_fermi_level_percent": -29, "with_spin_orbit": {"sizes_of_spin_moments_μB": {"Ni": {"from": 0.47, "to": 0.66}, "Ir": 0.29}, "net_spin_moment_μB_per_formula_unit": 2.04}, "without_it_on_the_same_k_points": {"sizes_of_spin_moments_μB": {"Ni": {"from": 0.5, "to": 0.69}, "Ir": 0.3}, "net_spin_moment_μB_per_formula_unit": 2.15}, "list_of_orders": [{"order": "parallel spins", "energy_meV_per_magnetic_atom": 0}, {"order": "spins opposed in none of the Ni1–Ni1 pairs at 2.83 Å and all of the Ir–Ir pairs at 4.12 Å (0.6 μB on only 1/3 of the Ni)", "energy_meV_per_magnetic_atom": 11.1}, {"order": "spins opposed in all of the Ni2–Ni2 pairs at 2.75 Å and all of the Ni1–Ni1 pairs at 2.83 Å (no moment on Ir)", "energy_meV_per_magnetic_atom": 12.5}]}, "ground_state": {"method": "r²SCAN", "program": "dft", "energy_above_hull_meV_per_atom": 86}, "notes_on_the_results": {"notes": ["By their coarse meshes of k-points, the list's energies can be several meV off.", "The polarisation is averaged over about 0.1 eV, and is negative since it favours the minority spin.", "This is the lowest state found from 16 collinear starts. The list's distances and energies, per Ni, are from rougher runs with fewer k-points, on the structure relaxed from parallel spins. With the two compared states relaxed and with the full k-points, the best other state (spins opposed in all of the Ni2–Ni2 pairs at 2.75 Å and all of Ni1–Ni1 at 2.83 Å) lies 8.7 meV per Ni higher. The list leaves out further states, from +18.8 up."]}}